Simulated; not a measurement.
{"formula": "I", "space_group": "Cmce", "property": "relaxed structure and ground state", "method": {"name": "LAK", "program": "VASP 6.6.1", "in_general": "The crystal is relaxed with density functional theory in VASP, a plane-wave PAW code, using LAK, a meta-GGA functional, with spin. DFT starts from a learned potential's guess (PET-MAD or PET-OMat) where that lies near the starting structure, and from the starting structure too where the guess goes far. A few collinear magnetic orders are tried wherever a moment survives, and the relaxation keeps the starting symmetry unless such an order lowers it. All this is at 0 K, for perfectly ordered crystals, without zero-point energy, spin–orbit coupling, a Hubbard U or long-range dispersion forces. VASP gives the energies, forces and stresses, and our own optimiser moves the atoms and the cell, with the stress corrected for the finite cutoff.", "caveats": ["Spin–orbit coupling, which is left out, may narrow this gap. In our tests on 207 iodides, pooled over methods from PBE and r²SCAN to hybrids and G₀W₀, it took 0.2 eV off the gap in the median, and up to 0.5."]}, "values": {"volume_Å3_per_atom": 46.16, "density_g_per_cm3": 4.57, "formation_energy_eV_per_atom": 0.0, "band_gap_eV": 1.6, "least_direct_gap_eV": 1.71, "magnetic_order": "none"}, "structure": {"cell": {"a": 7.601, "b": 4.887, "c": 9.941}, "sites": [["I", "8f", 0, 0.151, 0.1169]], "relaxed_in": "LAK", "starting_structure": "a measured one from the Crystallography Open Database", "before_relaxation": {"space_group": "Cmce", "cell": {"a": 7.255, "b": 4.795, "c": 9.78}, "sites": [["I", "8f", 0, 0.15, 0.117]]}}, "measured": ["Measured at an unlisted temperature: a = 7.255 Å, b = 4.795 Å and c = 9.780 Å (Harris et al., Journal of the American Chemical Society, 1928; COD 1010091). Cells that old were often given in kX units, and so may be 0.2% too short. The relaxed volume is 8.5% larger. In the measured cell, the relaxed fractional coordinates put every atom within 0.01 Å of its measured place."], "notes_on_the_results": {"notes": ["Relaxed I: space group Cmce, 4 atoms in the primitive cell, 46.16 Å³ per atom, 4.57 g/cm³", "Neighbours: I has 1 I at 2.75 Å.", "The strongest bonds, judged by their lengths, form separate I₂ groups, and the shortest contact between those is I–I at 3.60 Å.", "Formation energy: 0.000 eV per atom, from solid I₂ (space group Cmce).", "Magnetism: no moments survive from a start with parallel spins.", "Band gap (LAK): 1.60 eV, indirect, from the zone-boundary point k = (0.5, 0.5, 0.5) to a point near k = (1, 0.06, 0). The least direct gap is 1.71 eV, at Γ. Spin–orbit coupling, which is left out, may narrow this gap. In our tests on 207 iodides, pooled over methods from PBE and r²SCAN to hybrids and G₀W₀, it took 0.2 eV off the gap in the median, and up to 0.5. Here k is in the reciprocal axes of the conventional cell."]}, "run_times": {"this_calculation": ["VASP, LAK single point (4 atoms, 32 k-points, spin-polarised, light settings): 29 s on 4 vCPUs (AMD EPYC).", "The learned potential PET-OMat, finite-difference Hessian to precondition DFT's relaxation, 3 runs (4 atoms): 9 to 10 s each on 4 vCPUs (AMD EPYC), summing to 29 s.", "VASP, LAK relaxation, 3 runs (4 atoms): from 2.8 min (24 k-points, 6 steps) to 3.7 min (32 k-points, 7 steps) on 4 vCPUs (AMD EPYC), summing to 10 min.", "VASP, LAK single point with band energies (4 atoms, 75 k-points, bands at 155 k-points): 3.8 min on 4 vCPUs (AMD EPYC).", "Together these used 60 vCPU-minutes."]}}